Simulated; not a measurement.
{"formula": "C11H10ClNO2S", "space_group": "P-1", "property": "spin–orbit splittings at the band edges", "method": {"name": "r²SCAN with spin–orbit coupling", "program": "dft", "known_error": "In our tests on 11 semiconductors with no atom heavier than tellurium, r²SCAN's split-off energies were typically 5% under the measured ones (in Carrier and Wei, arXiv:cond-mat/0403409), while its gaps are usually too narrow, and its spin splittings have had only one test against measurement (Sakano et al., arXiv:1205.3005)."}, "notes": ["The bands, and so the gap, were made self-consistent with spin–orbit coupling, with no atom moved.", "The crystal has an inversion, which with time reversal keeps every level twofold, so no band's spins are split.", "Coordinates of k are in the reciprocal axes of the conventional cell.", "The remaining notes are on the crystal's structure and ground state.", "In a crystal of molecules, the gap in r²SCAN+rVV10 was typically 35 to 45% narrower than by G₀W₀ in our tests."], "values": {"r²SCAN_gap_without_the_coupling_eV": 3.9, "r²SCAN_gap_with_the_coupling_eV": 3.9, "valence_top_at": "near k = (0.48, −0.25, 0.33)", "conduction_bottom_at": "zone-boundary point k = (0.5, 0.5, 0)", "valence_spin_splitting_meV": 0, "valence_spin_splitting_coefficient_α_eV_Å": 0, "conduction_spin_splitting_meV": 0, "conduction_spin_splitting_coefficient_α_eV_Å": 0}, "structure": {"cell": {"a": 5.41, "b": 8.121, "c": 13.042, "alpha": 81.32, "beta": 83.46, "gamma": 80.12}, "sites": [["C", "2i", 0.0236, 0.2673, 0.168], ["C", "2i", 0.0057, 0.7417, 0.942], ["C", "2i", 0.044, 0.777, 0.1479], ["C", "2i", 0.178, 0.1553, 0.898], ["C", "2i", 0.1978, 0.1743, 0.0004], ["C", "2i", 0.1884, 0.0898, 0.5906], ["C", "2i", 0.188, 0.5233, 0.6342], ["C", "2i", 0.1935, 0.6931, 0.6671], ["C", "2i", 0.2285, 0.6744, 0.9879], ["C", "2i", 0.2455, 0.6903, 0.0913], ["C", "2i", 0.4213, 0.7687, 0.6167], ["H", "2i", 0.0208, 0.7746, 0.6439], ["H", "2i", 0.0613, 0.7935, 0.2277], ["H", "2i", 0.0368, 0.4636, 0.6788], ["H", "2i", 0.1661, 0.5382, 0.5513], ["H", "2i", 0.3341, 0.0872, 0.8539], ["H", "2i", 0.3685, 0.1232, 0.0377], ["H", "2i", 0.3872, 0.6127, 0.9421], ["H", "2i", 0.4172, 0.6378, 0.1278], ["H", "2i", 0.4289, 0.7758, 0.5323], ["H", "2i", 0.4058, 0.3049, 0.3552], ["O", "2i", 0.2223, 0.228, 0.2072], ["O", "2i", 0.1967, 0.6797, 0.7781], ["N", "2i", 0.0217, 0.1785, 0.5522], ["S", "2i", 0.4323, 0.9763, 0.6508], ["Cl", "2i", 0.4773, 0.3803, 0.6546]], "relaxed_in": "r²SCAN+rVV10", "starting_structure": "a measured one from the Crystallography Open Database"}, "ground_state": {"method": "r²SCAN+rVV10", "program": "dft", "energy_above_hull_meV_per_atom": 278, "magnetic_order": "none"}, "notes_on_the_results": {"notes": ["Without the coupling, neither edge is a threefold level that lies clear of the other bands, so no split-off energy is given.", "The remaining notes are on the crystal's structure and ground state.", "Its volume ends 8% smaller than in the measured structure from which it began. The calculation leaves out thermal and zero-point expansion."]}, "run_times": {"this_property": ["r²SCAN single point, 2 runs (52 atoms): 7 s (24 k-points) and 29 s (84 k-points) on 16 vCPUs (Intel Xeon).", "r²SCAN single point with band energies, 2 runs (52 atoms, 24 k-points): 19 s (bands at 111 k-points) and 30 s (bands at 46 k-points) on 16 vCPUs (Intel Xeon).", "r²SCAN+SOC single point with band energies (52 atoms, 24 k-points, with a search for the band edges over many further k-points): 32 s on 16 vCPUs (Intel Xeon).", "Together these used 31 vCPU-minutes."]}}